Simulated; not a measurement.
{"formula": "C4H14MgN2O10P2", "space_group": "P2_1", "property": "band gap", "method": {"name": "HSE06, without phonons or spin–orbit coupling, but for the values that name the coupling", "program": "dft", "known_error": "In our tests on crystals other than halides to which it gave 4 to 6 eV, HSE06 missed 14 measured band gaps by 0.4 eV on average, nearly always too narrow, and 28 edges of absorption by as much, either way."}, "notes": ["Coordinates of k are in the reciprocal axes of the conventional cell."], "structure": {"cell": {"a": 7.194, "b": 9.052, "c": 8.664, "beta": 94.61}, "sites": [["N", "2a", 0.0123, 0, 0.322], ["N", "2a", 0.4764, 0.8274, 0.2727], ["H", "2a", 0.0597, 0.4339, 0.7606], ["H", "2a", 0.0412, 0.102, 0.2745], ["H", "2a", 0.0731, 0.5132, 0.59], ["H", "2a", 0.1115, 0.151, 0.6082], ["H", "2a", 0.1541, 0.8182, 0.424], ["H", "2a", 0.1898, 0.7946, 0.8781], ["H", "2a", 0.219, 0.8448, 0.1445], ["H", "2a", 0.2638, 0.9906, 0.4647], ["H", "2a", 0.3038, 0.061, 0.8844], ["H", "2a", 0.3335, 0.0142, 0.1869], ["H", "2a", 0.3808, 0.6736, 0.611], ["H", "2a", 0.4495, 0.719, 0.3013], ["H", "2a", 0.438, 0.3808, 0.6435], ["H", "2a", 0.4581, 0.3224, 0.8287], ["Mg", "2a", 0.2461, 0.4215, 0.0491], ["C", "2a", 0.1893, 0.9245, 0.3749], ["C", "2a", 0.2129, 0.3278, 0.3639], ["C", "2a", 0.2994, 0.9071, 0.2345], ["C", "2a", 0.3149, 0.4785, 0.3722], ["P", "2a", 0.1225, 0.118, 0.8589], ["P", "2a", 0.361, 0.7259, 0.8582], ["O", "2a", 0.0035, 0.5368, 0.0415], ["O", "2a", 0.0609, 0.0809, 0.6825], ["O", "2a", 0.1359, 0.2843, 0.8772], ["O", "2a", 0.1635, 0.2795, 0.2308], ["O", "2a", 0.1872, 0.2685, 0.4907], ["O", "2a", 0.3398, 0.5625, 0.8845], ["O", "2a", 0.3541, 0.5306, 0.5053], ["O", "2a", 0.3493, 0.5378, 0.2471], ["O", "2a", 0.3951, 0.7591, 0.6828], ["O", "2a", 0.4893, 0.3051, 0.0424]], "relaxed_in": "r²SCAN+rVV10", "starting_structure": "a measured one from the Crystallography Open Database"}, "values": {"band_gap_eV": 5.71, "gap_type": "direct", "valence_top_at": "zone-boundary point k = (0, 0, 0.5)", "conduction_bottom_at": "zone-boundary point k = (0, 0, 0.5)", "least_direct_gap_eV": 5.71, "band_gap_with_spin_orbit_eV": 5.71}, "ground_state": {"method": "r²SCAN+rVV10", "program": "dft", "energy_above_hull_meV_per_atom": 142, "band_gap_eV": 4.38, "magnetic_order": "none"}, "notes_on_the_results": {"notes": ["Spin–orbit coupling doesn't change the gap in r²SCAN on this structure, and so is taken not to change HSE06's."]}, "run_times": {"this_property": ["HSE06 single point with band energies (66 atoms, 12 k-points, bands at 6 k-points): 42 s on 16 vCPUs (AMD EPYC).", "r²SCAN single point, 2 runs (66 atoms): 14 s (24 k-points) and 30 s (72 k-points) on 16 vCPUs (AMD EPYC).", "r²SCAN single point with band energies, 2 runs (66 atoms, 24 k-points): 12 s (bands at 5 k-points) and 40 s (bands at 57 k-points) on 16 vCPUs (AMD EPYC).", "r²SCAN+SOC single point with band energies (66 atoms, 24 k-points, with a search for the band edges over many further k-points): 2.9 min on 16 vCPUs (AMD EPYC).", "Together these used 83 vCPU-minutes.", "Of these, the runs added for a study of the band edges with spin–orbit coupling (methods run: r²SCAN, r²SCAN+SOC) used 72 vCPU-minutes.", "A calculation may also rest on runs that weren't added for it."]}}